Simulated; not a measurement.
{"formula": "TiOI", "space_group": "Pmmn", "property": "electric field gradients and quadrupole couplings", "method": {"name": "r²SCAN+U+rVV10 (U = 1.4 eV on Ti)", "program": "dft", "known_error": "In our tests on 74 crystals, none a known magnet or with a U, 83 quadrupole couplings lay typically 10% from the measured ones, but small ones can be far off, and in four salts with nearly degenerate d orbitals Fe's Mössbauer splittings were mostly 1.6 to 3 times too large."}, "notes": ["The gradients are for atoms at rest. Vzz is the tensor's principal value of largest size. A coupling is the size of eQVzz/h, for the isotope's tabulated quadrupole moment Q (Stone, IAEA, INDC(NDS)-0833, 2021).", "Spin–orbit coupling is left out, which can move the gradients at and beside I. In our tests it moved some heavy elements' by next to nothing, and Bi's in Bi₂Se₃ by over half.", "The gradients are those of the magnetic state, whose order, uneven filling of the orbitals or slight distortion can give a site a gradient or an asymmetry that the structure's symmetry forbids. Where it makes a site's atoms differ, the largest is given. An NQR line leaves out the hyperfine field of that order, which would split it.", "The remaining notes are on the crystal's structure and ground state.", "r²SCAN+U+rVV10 can choose the wrong magnetic order, or give one to a crystal that really has none.", "A U can give moments to a compound with one d electron that really has none, as it does the metal SrVO₃, and VO₂, whose ions really pair."], "caution": "The crystal's structure or ground state is in some doubt; see the notes after the results.", "values": {"sites": {"Ti": {"Vzz_1e21_V_per_m2": -0.9, "asymmetry": 0.3, "isotope": "49Ti", "quadrupole_coupling_size_MHz": 5.36, "highest_NQR_line_MHz": 1.14}, "O": {"Vzz_1e21_V_per_m2": -2.23, "asymmetry": 0.71, "isotope": "17O", "quadrupole_coupling_size_MHz": 1.38, "highest_NQR_line_MHz": 0.384}, "I": {"Vzz_1e21_V_per_m2": -16.8, "asymmetry": 0.3, "Vzz_axis": "along b", "isotope": "127I", "quadrupole_coupling_size_MHz": 279, "highest_NQR_line_MHz": 82.2}}}, "structure": {"origin_choice": 2, "cell": {"a": 3.717, "b": 3.813, "c": 9.16}, "sites": [["Ti", "2a", 0.25, 0.25, 0.0971], ["O", "2b", 0.25, 0.75, 0.0431], ["I", "2b", 0.25, 0.75, 0.6776]], "relaxed_in": "r²SCAN+U+rVV10 (U = 1.4 eV on Ti)", "starting_structure": "a calculated one from the Open Quantum Materials Database"}, "ground_state": {"method": "r²SCAN+U+rVV10", "program": "dft", "energy_above_hull_meV_per_atom": 16, "magnetic_order": "ferromagnetic", "kind_of_order_is_decided_in_this_method": false}, "notes_on_the_results": {"notes": ["By Löwdin's projections, I's p orbital along the axis of Vzz holds 1.86 electrons, and the two across it 1.74 each on average. These counts move charge from anions to cations, so they compare only between sites with like neighbours, and to about 0.03 electron. In our tests an imbalance of under 0.2 electron followed the gradient poorly.", "The remaining notes are on the crystal's structure and ground state.", "The magnetic order is undecided, since the lowest states are too close to rank with confidence.", "The magnetic order is in doubt, since the runs that ranked the orders may have filled the orbitals differently.", "The electrons with a U may settle in several states, and this is the lowest that a search found in this cell."]}, "run_times": {"this_property": ["r²SCAN+U+rVV10 single point with electric field gradients (6 atoms, 128 k-points, spin-polarised): 54 s on 4 vCPUs (Intel Xeon).", "r²SCAN+U+rVV10 single point (6 atoms, 128 k-points, spin-polarised): 52 s on 4 vCPUs (Intel Xeon).", "Together these used 7.1 vCPU-minutes."]}}